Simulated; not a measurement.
{"formula": "CaLa2Cu", "space_group": "P4mm", "property": "a calculation that gave no result", "of": {"calculation": "the spins' linear response", "settings": {"transition": "Curie", "functional": "r2SCAN"}}, "method": {"name": "the spins' linear response, for the crystal as relaxed in r²SCAN", "program": "dft"}, "caution": "The crystal's structure or ground state is in some doubt; see the notes after the results.", "structure": {"cell": {"a": 3.649, "c": 9.323}, "sites": [["Ca", "1a", 0, 0, 0], ["La", "1a", 0, 0, 0.376], ["La", "1b", 0.5, 0.5, 0.6617], ["Cu", "1b", 0.5, 0.5, 0.1936]], "relaxed_in": "r²SCAN", "starting_structure": "a calculated one from the Alexandria database"}, "ground_state": {"method": "r²SCAN", "program": "dft", "energy_above_hull_meV_per_atom": 77, "magnetic_order": "ferromagnetic", "kind_of_order_is_decided_in_this_method": false}, "notes_on_the_results": {"notes": ["The calculation in r²SCAN gave no ordering temperature. The response couldn't be completed, as happens where a moment dies on the finer mesh or the state is unstable, so there are no values.", "The remaining notes are on the crystal's structure and ground state.", "The magnetic order is undecided, since the lowest states are too close to rank with confidence. DFT often gives a metal weak moments that the real one lacks, so this one's may not be real."]}, "run_times": {"this_calculation": ["r²SCAN single point (4 atoms, 128 k-points, spin-polarised, light settings): 35 s on 4 vCPUs (Intel Xeon).", "r²SCAN single point with exchange couplings, stopped by an error (4 atoms, 1,000 k-points, spin-polarised): 94 s on 16 vCPUs (Intel Xeon).", "Together these used 27 vCPU-minutes."]}}